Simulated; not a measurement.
{"formula": "La2Rh3PdSn2", "space_group": "P3m1", "property": "Bader charges", "method": {"name": "r²SCAN, with Bader's analysis of the density", "program": "our DFT code", "known_error": "In our tests on over 100 crystals, our DFT code's and VASP's mean charges of an element differed by 0.01 e in the median, and by about 0.3 e at most, in perchlorates, where our DFT code's match a calculation with all the electrons."}, "notes": ["A Bader charge is not an oxidation state: in a salt it's usually smaller, and in an alloy it also counts how the atoms share the space.", "Our own script averages the atoms' charges, and gives any maximum of the density on a bond between two like atoms of a non-metal or metalloid to those atoms.", "Electrons between the atoms, as in an electride, count as an atom's unless the density has a maximum there.", "The values leave out spin–orbit coupling."], "structure": {"cell": {"a": 4.548, "c": 9.57}, "sites": [["La", "1a", 0, 0, 0], ["La", "1b", "1/3", "2/3", 0.488], ["Rh", "1a", 0, 0, 0.3119], ["Rh", "1a", 0, 0, 0.6763], ["Rh", "1b", "1/3", "2/3", 0.1698], ["Pd", "1b", "1/3", "2/3", 0.8168], ["Sn", "1c", "2/3", "1/3", 0.2415], ["Sn", "1c", "2/3", "1/3", 0.7331]], "relaxed_in": "r²SCAN", "starting_structure": "a calculated one from the Open Quantum Materials Database"}, "values": {"mean_charges_e": {"La": 1.52, "Rh": -0.9, "Pd": -0.76, "Sn": 0.21}, "mean_basin_volumes_Å3": {"La": 21.4, "Rh": 21.3, "Pd": 21.1, "Sn": 21.8}}, "ground_state": {"method": "r²SCAN", "program": "our DFT code", "energy_above_hull_meV_per_atom": 38, "magnetic_order": "none"}, "run_times": {"this_property": ["Our DFT code, r²SCAN single point with Bader charges (8 atoms, 576 k-points): 39 s on 4 vCPUs (AMD EPYC)."]}}